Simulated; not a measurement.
{"formula": "C13H11ClN2O7", "space_group": "P-1", "property": "orbital make-up of the electronic states", "method": {"name": "r²SCAN+rVV10, with Löwdin's projections of the states", "program": "our DFT code", "known_error": "In our tests on 61 crystals, our DFT code and VASP agreed within 0.05 eV on a centre and 1 point on a share nine times in ten, but another choice of orbitals often changes a share by 10 to 60% of itself, and typically moves a centre by 0.1 eV, or by 0.3 for an early metal's d and 0.7 for a metal's p."}, "notes": ["Our DFT code projects the states on free atoms' orbitals, made orthogonal by Löwdin's method, and our own script averages over energy, so counts and shares are approximate.", "A shell's centre is the mean energy of the middle 80% of its filled states, over all its element's atoms, and its marks are the means around their 10% and 90% points. Its count includes its share of the bonds, so a formally empty shell has one too.", "What a shell has below the lowest energy that is counted, as in the 2s bands of N, O and F, is left out, so its count can be short.", "Energies are from the valence-band top, and states are counted down to −12 eV. A shell may have gaps between its marks, so its centre is a mean and needn't be a level. Weight in a distant band can pull a mark far out, and the centre too.", "The shares of the highest filled and the lowest empty state are means over any states that are degenerate with them. Those within 0.3 eV can differ, since a flatter band nearby can outweigh that state.", "The rest of the states lies in shells that aren't named, such as most elements' outer s, or in no orbital, as between the atoms.", "The remaining notes are on the crystal's structure and ground state.", "In a crystal of molecules, the gap in r²SCAN+rVV10 was typically 35 to 45% narrower than by G₀W₀ in our tests."], "values": {"filled_shells": {"C 2p": {"electrons_per_atom": 2.7, "centre_eV": -4.47, "lower_mark_eV": -9.0, "upper_mark_eV": -0.8}, "H 1s": {"electrons_per_atom": 0.7, "centre_eV": -5.27, "lower_mark_eV": -9.4, "upper_mark_eV": -2.8}, "O 2p": {"electrons_per_atom": 4.6, "centre_eV": -2.67, "lower_mark_eV": -7.3, "upper_mark_eV": -0.1}, "N 2p": {"electrons_per_atom": 2.4, "centre_eV": -6.51, "lower_mark_eV": -9.8, "upper_mark_eV": -2.6}, "Cl 3p": {"electrons_per_atom": 1.4, "centre_eV": -6.97, "lower_mark_eV": -7.3, "upper_mark_eV": -5.2}}, "shares_within_0.3_eV_of_the_valence_band_top_percent": {"O 2p": 86, "C 2p": 12, "the rest": 1}, "shares_within_0.3_eV_of_the_conduction_band_bottom_percent": {"C 2p": 50, "O 2p": 30, "N 2p": 16, "H 1s": 1, "the rest": 3}, "shares_of_the_highest_filled_state_percent": {"O 2p": 85, "C 2p": 14, "the rest": 1}, "shares_of_the_lowest_empty_state_percent": {"C 2p": 48, "O 2p": 33, "N 2p": 16, "the rest": 3}}, "structure": {"cell": {"a": 7.755, "b": 7.858, "c": 12.554, "alpha": 105.5, "beta": 105.53, "gamma": 98.63}, "sites": [["C", "2i", 0.1191, 0.331, 0.3982], ["C", "2i", 0.1349, 0.7164, 0.2089], ["C", "2i", 0.1493, 0.4045, 0.2244], ["C", "2i", 0.1633, 0.8443, 0.1548], ["C", "2i", 0.1607, 0.369, 0.5175], ["C", "2i", 0.178, 0.5499, 0.1702], ["C", "2i", 0.1994, 0.4547, 0.353], ["C", "2i", 0.2433, 0.5145, 0.0756], ["C", "2i", 0.2731, 0.6481, 0.0261], ["C", "2i", 0.2759, 0.9538, 0.0165], ["C", "2i", 0.2883, 0.5298, 0.5896], ["C", "2i", 0.3266, 0.6162, 0.428], ["C", "2i", 0.3741, 0.6534, 0.5479], ["H", "2i", 0.0214, 0.2065, 0.3393], ["H", "2i", 0.0751, 0.7475, 0.2782], ["H", "2i", 0.0998, 0.2754, 0.5544], ["H", "2i", 0.1316, 0.9761, 0.1795], ["H", "2i", 0.1717, 0.032, 0.0159], ["H", "2i", 0.2748, 0.3856, 0.0415], ["H", "2i", 0.2756, 0.8925, 0.928], ["H", "2i", 0.3255, 0.6296, 0.9532], ["H", "2i", 0.3929, 0.7101, 0.3935], ["H", "2i", 0.4102, 0.0418, 0.0721], ["H", "2i", 0.4721, 0.7765, 0.6086], ["O", "2i", 0.0849, 0.2471, 0.1605], ["O", "2i", 0.105, 0.0769, 0.6693], ["O", "2i", 0.2099, 0.5237, 0.7528], ["O", "2i", 0.2963, 0.2264, 0.8658], ["O", "2i", 0.336, 0.9467, 0.7586], ["O", "2i", 0.4195, 0.2121, 0.7108], ["O", "2i", 0.4913, 0.6522, 0.7774], ["N", "2i", 0.2344, 0.8097, 0.0666], ["N", "2i", 0.3334, 0.5714, 0.7156], ["Cl", "2i", 0.2892, 0.1161, 0.7511]], "relaxed_in": "r²SCAN+rVV10", "starting_structure": "a measured one from the Crystallography Open Database"}, "ground_state": {"method": "r²SCAN+rVV10", "program": "our DFT code", "energy_above_hull_meV_per_atom": 565, "magnetic_order": "none"}, "run_times": {"this_property": ["Our DFT code, r²SCAN+rVV10 single point with density of states (68 atoms, 48 k-points, 320-point k-mesh for the density of states): 2.2 min on 16 vCPUs (AMD EPYC)."]}}